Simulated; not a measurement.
{"material": "NbB₂ on CdSe(000-1)", "family": "semiconductors under one contact", "design": {"semiconductor": "CdSe", "face": "(000-1)", "contact": "NbB2"}, "name": "NbB₂ on CdSe(000-1)", "semiconductor": "CdSe", "semiconductor_face": "(000-1)", "contact": "NbB2", "contact_structure": "AlB₂ type", "contact_space_group": "P6/mmm", "spin": "none, so any magnetic order is left out", "terminating_element": null, "segregated_element": null, "method": "Periodic cells of alternating semiconductor and contact, each with two interfaces and its own orientation of the contact, which takes the strain. The learned potential PET-MAD chose each cell's endings and arrangement. Our DFT code then relaxed all but the semiconductor's middle in r²SCAN (PAW, 480 eV). A barrier joins r²SCAN's Fermi level to the bulk's HSE06 band edges through the electrostatic potential in that middle, with spin–orbit coupling in the valence edge. It is the named face's, and the interface energy is the mean of that face's and the opposite one's. The interface energy is against the bulk semiconductor and the strained contact, whose strain energy is the learned potential's, at the chemical potentials given, which are in the middle of any range that is left free, and against the pure element for any added atoms. That with no reservoir has each cell at the potentials that favour it least, of those that the two crystals allow. A relaxation has settled once its forces are under 0.12 eV/Å and the next step promises under 0.03 eV, or once they are under 0.35 eV/Å and two steps have gained under 0.03 eV.", "check_against_measurements": {"summary": "The calculated electron barriers were compared with 84 published values, for cleanly laid metals and a few silicides on 16 semiconductors, and their difference between two semiconductors under one contact was 0.42 eV off (root mean square), or 0.38 eV without two partly finished cases. Diamond, SiC, GaN and ZnO were then set aside, as their barriers had been 0.6 to 1.2 eV off in separate checks of changing the contact, and on the other eleven it was 0.30 eV off, against 0.58 eV for predicting none, with barriers that were 0.16 eV too low on average, and nearly 0.4 eV on ZnS, ZnTe and CdTe. The difference between two contacts on one III–V crystal was worse than predicting none, and so was that between two nitrides or other such compounds on Si or Ge. On Ge, counting a later comparison, six of the seven contacts that were calculated under 0.35 eV measure 0.49 to 0.60. The ordered alloys, InAs, GaSb, AlSb, AlP, BP, BAs, BeTe, CdSe, the polar faces of CdS, compound contacts on any of these but Si and Ge, hole barriers, interface energies and the effect of changing the face are unchecked.", "properties": {"electron barrier": {"bar": "missed, with an error in a change of 0.42 eV, against a bar of 0.40 and 1.50 for predicting no change, once two partly finished cases are counted", "least_change_taken_as_resolved": "0.45 eV"}}, "failed": {"a barrier's change between two contacts on one III–V crystal": "an error in a change of 0.22 eV, against a bar of 0.40 and 0.17 for predicting no change", "a barrier's change between two nitrides or other such compounds on Si or Ge": "an error in a change of 0.36 eV, against a bar of 0.40 and 0.26 for predicting no change"}}, "notes": ["with one cell, the barrier is that of the arrangement found, and another search could give a different one", "on this polar face the barrier is rough, as the potential's slope in the semiconductor's middle is followed in a straight line to the face", "every interface is clean and at 0 K; the search lets the outer 3 to 4 Å of each crystal mix, which for a reactive metal can take up most or all of the contact, as that may be only 11 Å thick", "the search is short and can miss the lowest arrangement, and the barriers have no image lowering or band bending", "the k-mesh is shifted to leave out the zone's centre, so states at a band's very edge aren't sampled; a negative barrier means that the Fermi level lies in the band, and its size is rough", "VASP supplied the band edges' small steps from the k-mesh to the true extrema, and the spin–orbit shift", "the search could add or remove outer atoms, so the element that meets the contact needn't be the one that usually ends this face"], "caution": "Some of these results are doubtful; see the notes after them.", "electron_barrier_eV": 0.12, "hole_barrier_eV": 1.29, "hse06_band_gap_eV": 1.41, "interface_energy_J_per_m2": 0.37, "interface_energy_with_no_reservoir_J_per_m2": 1.88, "values_are": "means over the cells", "cells_without_a_result": 0, "barrier_standard_error_eV": 0.14, "barrier_standard_error_is": "from the 0.14 eV by which such a contact's cells usually scatter", "chemical_potentials_against_the_elements_eV": {"Cd": -0.76, "Se": -0.76, "Nb": -1.13, "B": -0.57}, "cells": [{"contact_face": "(0001)", "contact_strains_percent": [2.8, 2.8], "area_angstrom2": 114.5, "formula": "B104Cd48Nb65Se57", "electron_barrier_eV": 0.12, "hole_barrier_eV": 1.29, "interface_energy_J_per_m2": 0.37, "rough_electron_barrier_at_the_opposite_face_eV": -0.51, "depth_of_the_deepest_atom_whose_bonding_differs_from_the_bulks_angstrom": 3.6, "k_mesh": [4, 4, 1], "largest_force_eV_per_angstrom": 0.06, "relaxation_settled": true, "thickest_mixed_layer_angstrom": 0.0, "contact_atoms": 169, "contact_atoms_over_3.6_angstrom_from_the_semiconductors": 128, "structure_from_the_learned_potential": {"lattice_angstrom": [[8.692, 7.528, 0.0], [-10.865, 3.764, 0.0], [4.39, 1.63, 40.949]], "species": ["B", "B", "B", "B", "B", "B", "B", "B", "B", "B", "B", "B", "B", "B", "B", "B", "B", "B", "B", "B", "B", "B", "B", "B", "B", "B", "Nb", "Nb", "Nb", "Nb", "Nb", "Nb", "Nb", "Nb", "Nb", "Nb", "Nb", "Nb", "Nb", "Se", "Se", "Se", "Se", "Se", "Se", "Se", "Se", "Se", "Cd", "Cd", "Cd", "Cd", "Cd", "Cd", "Cd", "Se", "Se", "Se", "Se", "Se", "Se", "Se", "Cd", "Cd", "Cd", "Cd", "Cd", "Cd", "Cd", "Se", "Se", "Se", "Se", "Se", "Se", "Se", "Cd", "Cd", "Cd", "Cd", "Cd", "Cd", "Cd", "Se", "Se", "Se", "Se", "Se", "Se", "Se", "Cd", "Cd", "Cd", "Cd", "Cd", "Cd", "Cd", "Se", "Se", "Se", "Se", "Se", "Se", "Se", "Cd", "Cd", "Cd", "Cd", "Cd", "Cd", "Cd", "Se", "Se", "Se", "Se", "Se", "Se", "Se", "Cd", "Cd", "Cd", "Cd", "Cd", "Cd", "Cd", "Se", "Se", "Se", "Se", "Se", "Se", "Se", "Cd", "Cd", "Cd", "Cd", "Cd", "Cd", "Se", "Se", "Se", "Se", "Se", "Se", "Nb", "Nb", "Nb", "Nb", "Nb", "Nb", "Nb", "Nb", "Nb", "Nb", "Nb", "Nb", "Nb", "B", "B", "B", "B", "B", "B", "B", "B", "B", "B", "B", "B", "B", "B", "B", "B", "B", "B", "B", "B", "B", "B", "B", "B", "B", "B", "Nb", "Nb", "Nb", "Nb", "Nb", "Nb", "Nb", "Nb", "Nb", "Nb", "Nb", "Nb", "Nb", "B", "B", "B", "B", "B", "B", "B", "B", "B", "B", "B", "B", "B", "B", "B", "B", "B", "B", "B", "B", "B", "B", "B", "B", "B", "B", "Nb", "Nb", "Nb", "Nb", "Nb", "Nb", "Nb", "Nb", "Nb", "Nb", "Nb", "Nb", "Nb", "B", "B", "B", "B", "B", "B", "B", "B", "B", "B", "B", "B", "B", "B", "B", "B", "B", "B", "B", "B", "B", "B", "B", "B", "B", "B", "Nb", "Nb", "Nb", "Nb", "Nb", "Nb", "Nb", "Nb", "Nb", "Nb", "Nb", "Nb", "Nb"], "cartesian_positions_angstrom": [[1.185, 5.906, -15.31], [-3.545, 7.233, -15.304], [-3.37, 9.083, -15.301], [-2.165, 4.334, -15.298], [-2.01, 6.178, -15.303], [5.978, 6.391, -15.292], [-0.341, 6.962, -15.299], [1.012, 4.061, -15.294], [2.859, 6.684, -15.287], [-1.7, 9.854, -15.28], [-0.186, 8.816, -15.278], [4.336, 5.597, -15.274], [-0.651, 3.281, -15.278], [6.176, 8.208, -15.269], [-5.215, 6.456, -15.268], [4.17, 3.778, -15.26], [2.995, 8.504, -15.258], [-10.193, 4.157, -15.257], [-0.858, 1.451, -15.261], [-3.851, 3.573, -15.254], [2.516, 2.979, -15.258], [-4.008, 1.725, -15.254], [1.498, 9.564, -15.25], [-8.537, 4.926, -15.239], [-5.356, 4.632, -15.236], [-7.053, 3.877, -15.214], [-1.85, 8.004, -13.853], [-0.502, 5.115, -13.846], [7.657, 7.132, -13.774], [2.626, 4.857, -13.773], [-4.98, 8.314, -13.772], [1.304, 7.69, -13.77], [-3.635, 5.445, -13.76], [-5.519, 2.791, -13.742], [0.844, 2.22, -13.741], [-2.364, 2.563, -13.732], [4.505, 7.425, -13.651], [-8.735, 3.056, -13.62], [-6.84, 5.727, -13.617], [-2.006, 4.461, -11.88], [-10.408, 4.207, -11.872], [2.378, 3.17, -11.863], [-0.303, 8.49, -11.865], [-4.013, 1.834, -11.856], [-6.941, 3.783, -11.846], [2.667, 6.611, -11.858], [-4.977, 6.577, -11.856], [6.142, 6.272, -11.851], [4.376, 7.536, -9.553], [-4.443, 7.477, -9.272], [0.004, 7.628, -9.24], [-2.136, 3.766, -9.23], [-0.004, -0.003, -9.206], [2.198, 3.767, -9.187], [-6.529, 3.744, -9.15], [-8.698, 5.018, -8.386], [4.342, 5.079, -8.468], [-4.337, 4.98, -8.42], [-2.257, 8.764, -8.478], [-2.184, 1.257, -8.476], [0.032, 5.084, -8.487], [2.234, 8.754, -8.454], [-8.692, 5.018, -5.757], [4.346, 5.018, -5.757], [-4.346, 5.018, -5.757], [-2.173, 8.782, -5.757], [-2.173, 1.255, -5.757], [0.0, 5.018, -5.757], [2.173, 8.782, -5.757], [-6.519, 3.764, -4.877], [-4.346, 7.528, -4.877], [-2.173, 3.764, -4.877], [0.0, 7.528, -4.877], [0.0, 0.0, -4.877], [2.173, 3.764, -4.877], [4.346, 7.528, -4.877], [-6.519, 3.764, -2.212], [-4.346, 7.528, -2.212], [-2.173, 3.764, -2.212], [0.0, 7.528, -2.212], [0.0, 0.0, -2.212], [2.173, 3.764, -2.212], [4.346, 7.528, -2.212], [-8.692, 5.018, -1.332], [4.346, 5.018, -1.332], [-4.346, 5.018, -1.332], [-2.173, 8.782, -1.332], [-2.173, 1.255, -1.332], [0.0, 5.018, -1.332], [2.173, 8.782, -1.332], [-8.692, 5.018, 1.332], [4.346, 5.018, 1.332], [-4.346, 5.018, 1.332], [-2.173, 8.782, 1.332], [-2.173, 1.255, 1.332], [0.0, 5.018, 1.332], [2.173, 8.782, 1.332], [-6.519, 3.764, 2.212], [-4.346, 7.528, 2.212], [-2.173, 3.764, 2.212], [0.0, 7.528, 2.212], [0.0, 0.0, 2.212], [2.173, 3.764, 2.212], [4.346, 7.528, 2.212], [-6.519, 3.764, 4.877], [-4.346, 7.528, 4.877], [-2.173, 3.764, 4.877], [0.0, 7.528, 4.877], [0.0, 0.0, 4.877], [2.173, 3.764, 4.877], [4.346, 7.528, 4.877], [-8.692, 5.018, 5.757], [4.346, 5.018, 5.757], [-4.346, 5.018, 5.757], [-2.173, 8.782, 5.757], [-2.173, 1.255, 5.757], [0.0, 5.018, 5.757], [2.173, 8.782, 5.757], [-8.711, 4.921, 8.353], [4.364, 4.99, 8.454], [-4.489, 5.03, 8.425], [-1.989, 8.679, 8.371], [-2.176, 1.407, 8.43], [0.04, 5.021, 8.403], [2.206, 8.672, 8.399], [0.108, 7.458, 9.296], [-0.033, -0.049, 9.278], [-6.632, 3.636, 9.347], [2.165, 3.604, 9.332], [-4.255, 7.583, 9.354], [-2.251, 3.985, 9.346], [4.471, 7.522, 9.378], [-2.581, 5.246, 11.746], [1.93, 2.538, 11.788], [-7.544, 3.203, 11.828], [5.488, 7.466, 11.829], [-3.992, 8.431, 11.841], [-2.211, 10.979, 11.872], [-5.835, 5.799, 12.315], [-4.569, 2.708, 12.322], [-0.835, 8.194, 12.333], [-1.243, 2.467, 12.335], [0.532, 5.269, 12.344], [3.763, 5.083, 12.359], [-4.339, 4.694, 14.166], [-1.115, 4.388, 14.194], [0.661, 7.061, 14.203], [-5.669, 7.613, 14.207], [-2.977, 1.803, 14.213], [-2.469, 7.328, 14.219], [2.047, 4.21, 14.226], [-7.508, 5.03, 14.225], [-0.617, 9.951, 14.238], [7.036, 6.46, 14.24], [0.229, 1.532, 14.247], [2.557, 9.629, 14.283], [3.881, 6.741, 14.306], [-2.649, 5.476, 15.713], [-2.311, 9.159, 15.731], [-0.98, 6.265, 15.732], [-3.98, 8.377, 15.734], [-5.988, 3.95, 15.739], [-4.145, 6.54, 15.735], [-5.809, 5.78, 15.739], [0.525, 5.211, 15.744], [-2.136, 10.996, 15.748], [1.878, 2.325, 15.748], [-2.81, 3.646, 15.744], [-1.457, 0.758, 15.751], [3.548, 3.079, 15.75], [0.369, 3.368, 15.751], [-1.303, 2.592, 15.752], [-7.657, 3.192, 15.756], [-0.811, 8.104, 15.754], [2.355, 7.814, 15.759], [-4.474, 2.886, 15.756], [5.386, 5.692, 15.762], [5.556, 7.524, 15.77], [0.853, 8.885, 15.768], [2.198, 5.989, 15.77], [3.714, 4.916, 15.773], [-9.154, 4.246, 15.771], [4.038, 8.587, 15.782], [2.54, 9.65, 17.399], [-4.311, 4.719, 17.378], [-7.484, 5.019, 17.39], [0.205, 1.538, 17.393], [-2.969, 1.828, 17.392], [-2.476, 7.323, 17.38], [-5.644, 7.612, 17.385], [2.04, 4.152, 17.39], [-1.138, 4.43, 17.38], [-0.638, 9.936, 17.395], [7.059, 6.457, 17.403], [3.879, 6.749, 17.407], [0.69, 7.042, 17.39], [0.867, 8.873, 19.06], [-5.983, 3.953, 19.057], [-9.159, 4.242, 19.06], [-1.47, 0.765, 19.06], [4.046, 8.584, 19.062], [-4.144, 6.554, 19.055], [3.545, 3.084, 19.058], [0.367, 3.374, 19.057], [-2.808, 3.663, 19.057], [-2.307, 9.158, 19.057], [5.384, 5.684, 19.06], [2.203, 5.979, 19.061], [-0.973, 6.265, 19.054], [2.37, 7.812, 19.06], [-4.478, 2.89, 19.057], [-7.657, 3.181, 19.06], [-2.139, 10.997, 19.061], [5.552, 7.522, 19.061], [-2.642, 5.494, 19.051], [-5.815, 5.785, 19.055], [1.874, 2.314, 19.057], [-1.303, 2.603, 19.056], [-0.806, 8.099, 19.057], [-3.977, 8.387, 19.056], [3.711, 4.914, 19.059], [0.532, 5.206, 19.054], [2.542, 9.649, 20.712], [-4.309, 4.727, 20.718], [-7.487, 5.018, 20.713], [0.202, 1.543, 20.719], [-2.972, 1.833, 20.713], [-2.474, 7.327, 20.721], [-5.646, 7.617, 20.714], [2.039, 4.147, 20.714], [-1.137, 4.437, 20.714], [-0.636, 9.935, 20.714], [7.057, 6.46, 20.715], [3.88, 6.75, 20.713], [0.699, 7.04, 20.712], [0.868, 8.871, 22.368], [-5.983, 3.955, 22.37], [-9.161, 4.242, 22.371], [-1.47, 0.769, 22.371], [4.048, 8.585, 22.366], [-4.143, 6.556, 22.375], [3.545, 3.085, 22.372], [0.366, 3.376, 22.379], [-2.807, 3.666, 22.376], [-2.306, 9.158, 22.37], [5.387, 5.686, 22.368], [2.206, 5.977, 22.37], [-0.97, 6.265, 22.378], [2.372, 7.811, 22.366], [-4.478, 2.895, 22.373], [-7.658, 3.181, 22.367], [-2.14, 10.998, 22.366], [5.553, 7.525, 22.366], [-2.64, 5.496, 22.385], [-5.815, 5.785, 22.376], [1.873, 2.314, 22.368], [-1.304, 2.606, 22.373], [-0.804, 8.098, 22.376], [-3.975, 8.388, 22.378], [3.714, 4.914, 22.37], [0.534, 5.206, 22.375], [2.542, 9.653, 24.018], [-4.313, 4.733, 24.055], [-7.493, 5.021, 24.033], [0.204, 1.545, 24.039], [-2.97, 1.844, 24.034], [-2.474, 7.324, 24.06], [-5.636, 7.613, 24.044], [2.044, 4.144, 24.041], [-1.138, 4.438, 24.055], [-0.645, 9.933, 24.029], [7.066, 6.465, 24.031], [3.886, 6.748, 24.016], [0.699, 7.034, 24.038]]}, "structure_relaxed_in_r2scan": {"lattice_angstrom": [[8.692, 7.528, 0.0], [-10.865, 3.764, 0.0], [4.382, 1.636, 40.834]], "species": ["B", "B", "B", "B", "B", "B", "B", "B", "B", "B", "B", "B", "B", "B", "B", "B", "B", "B", "B", "B", "B", "B", "B", "B", "B", "B", "Nb", "Nb", "Nb", "Nb", "Nb", "Nb", "Nb", "Nb", "Nb", "Nb", "Nb", "Nb", "Nb", "Se", "Se", "Se", "Se", "Se", "Se", "Se", "Se", "Se", "Cd", "Cd", "Cd", "Cd", "Cd", "Cd", "Cd", "Se", "Se", "Se", "Se", "Se", "Se", "Se", "Cd", "Cd", "Cd", "Cd", "Cd", "Cd", "Cd", "Se", "Se", "Se", "Se", "Se", "Se", "Se", "Cd", "Cd", "Cd", "Cd", "Cd", "Cd", "Cd", "Se", "Se", "Se", "Se", "Se", "Se", "Se", "Cd", "Cd", "Cd", "Cd", "Cd", "Cd", "Cd", "Se", "Se", "Se", "Se", "Se", "Se", "Se", "Cd", "Cd", "Cd", "Cd", "Cd", "Cd", "Cd", "Se", "Se", "Se", "Se", "Se", "Se", "Se", "Cd", "Cd", "Cd", "Cd", "Cd", "Cd", "Cd", "Se", "Se", "Se", "Se", "Se", "Se", "Se", "Cd", "Cd", "Cd", "Cd", "Cd", "Cd", "Se", "Se", "Se", "Se", "Se", "Se", "Nb", "Nb", "Nb", "Nb", "Nb", "Nb", "Nb", "Nb", "Nb", "Nb", "Nb", "Nb", "Nb", "B", "B", "B", "B", "B", "B", "B", "B", "B", "B", "B", "B", "B", "B", "B", "B", "B", "B", "B", "B", "B", "B", "B", "B", "B", "B", "Nb", "Nb", "Nb", "Nb", "Nb", "Nb", "Nb", "Nb", "Nb", "Nb", "Nb", "Nb", "Nb", "B", "B", "B", "B", "B", "B", "B", "B", "B", "B", "B", "B", "B", "B", "B", "B", "B", "B", "B", "B", "B", "B", "B", "B", "B", "B", "Nb", "Nb", "Nb", "Nb", "Nb", "Nb", "Nb", "Nb", "Nb", "Nb", "Nb", "Nb", "Nb", "B", "B", "B", "B", "B", "B", "B", "B", "B", "B", "B", "B", "B", "B", "B", "B", "B", "B", "B", "B", "B", "B", "B", "B", "B", "B", "Nb", "Nb", "Nb", "Nb", "Nb", "Nb", "Nb", "Nb", "Nb", "Nb", "Nb", "Nb", "Nb"], "cartesian_positions_angstrom": [[1.187, 5.896, -15.281], [-3.536, 7.237, -15.268], [-3.358, 9.072, -15.261], [-2.154, 4.339, -15.29], [-2.002, 6.178, -15.29], [5.989, 6.392, -15.28], [-0.342, 6.965, -15.294], [1.011, 4.071, -15.254], [2.862, 6.681, -15.272], [-1.694, 9.848, -15.242], [-0.19, 8.812, -15.264], [4.342, 5.59, -15.232], [-0.643, 3.285, -15.238], [6.196, 8.203, -15.233], [-5.204, 6.45, -15.249], [4.174, 3.78, -15.224], [2.994, 8.503, -15.214], [-10.175, 4.156, -15.243], [-0.852, 1.452, -15.217], [-3.843, 3.574, -15.219], [2.521, 2.967, -15.24], [-4.002, 1.723, -15.252], [1.505, 9.559, -15.197], [-8.537, 4.932, -15.193], [-5.344, 4.634, -15.196], [-7.045, 3.88, -15.195], [-1.817, 7.996, -13.844], [-0.531, 5.136, -13.849], [7.669, 7.127, -13.771], [2.636, 4.848, -13.767], [-4.986, 8.314, -13.768], [1.291, 7.666, -13.769], [-3.618, 5.451, -13.754], [-5.506, 2.797, -13.736], [0.862, 2.219, -13.731], [-2.377, 2.568, -13.73], [4.514, 7.433, -13.624], [-8.726, 3.054, -13.578], [-6.827, 5.724, -13.576], [-1.951, 4.44, -11.862], [-10.408, 4.202, -11.859], [2.391, 3.176, -11.85], [-0.328, 8.505, -11.841], [-4.001, 1.822, -11.84], [-6.926, 3.781, -11.829], [2.673, 6.611, -11.858], [-4.956, 6.573, -11.847], [6.143, 6.261, -11.856], [4.362, 7.546, -9.584], [-4.442, 7.497, -9.296], [0.007, 7.612, -9.263], [-2.156, 3.751, -9.242], [-0.021, -0.011, -9.217], [2.196, 3.785, -9.204], [-6.537, 3.739, -9.153], [-8.709, 5.025, -8.377], [4.342, 5.095, -8.442], [-4.344, 4.99, -8.404], [-2.256, 8.755, -8.45], [-2.198, 1.246, -8.446], [0.017, 5.078, -8.458], [2.228, 8.747, -8.428], [-8.692, 5.018, -5.757], [4.346, 5.018, -5.757], [-4.346, 5.018, -5.757], [-2.173, 8.782, -5.757], [-2.173, 1.255, -5.757], [0.0, 5.018, -5.757], [2.173, 8.782, -5.757], [-6.519, 3.764, -4.877], [-4.346, 7.528, -4.877], [-2.173, 3.764, -4.877], [0.0, 7.528, -4.877], [0.0, 0.0, -4.877], [2.173, 3.764, -4.877], [4.346, 7.528, -4.877], [-6.519, 3.764, -2.212], [-4.346, 7.528, -2.212], [-2.173, 3.764, -2.212], [0.0, 7.528, -2.212], [0.0, 0.0, -2.212], [2.173, 3.764, -2.212], [4.346, 7.528, -2.212], [-8.692, 5.018, -1.332], [4.346, 5.018, -1.332], [-4.346, 5.018, -1.332], [-2.173, 8.782, -1.332], [-2.173, 1.255, -1.332], [0.0, 5.018, -1.332], [2.173, 8.782, -1.332], [-8.692, 5.018, 1.332], [4.346, 5.018, 1.332], [-4.346, 5.018, 1.332], [-2.173, 8.782, 1.332], [-2.173, 1.255, 1.332], [0.0, 5.018, 1.332], [2.173, 8.782, 1.332], [-6.519, 3.764, 2.212], [-4.346, 7.528, 2.212], [-2.173, 3.764, 2.212], [0.0, 7.528, 2.212], [0.0, 0.0, 2.212], [2.173, 3.764, 2.212], [4.346, 7.528, 2.212], [-6.519, 3.764, 4.877], [-4.346, 7.528, 4.877], [-2.173, 3.764, 4.877], [0.0, 7.528, 4.877], [0.0, 0.0, 4.877], [2.173, 3.764, 4.877], [4.346, 7.528, 4.877], [-8.692, 5.018, 5.757], [4.346, 5.018, 5.757], [-4.346, 5.018, 5.757], [-2.173, 8.782, 5.757], [-2.173, 1.255, 5.757], [0.0, 5.018, 5.757], [2.173, 8.782, 5.757], [-8.681, 4.926, 8.363], [4.362, 4.988, 8.484], [-4.472, 5.021, 8.439], [-2.023, 8.685, 8.396], [-2.179, 1.35, 8.444], [0.024, 4.994, 8.431], [2.191, 8.681, 8.425], [0.085, 7.448, 9.282], [-0.006, -0.037, 9.261], [-6.614, 3.64, 9.376], [2.163, 3.605, 9.348], [-4.268, 7.557, 9.367], [-2.255, 3.928, 9.348], [4.445, 7.514, 9.388], [-2.608, 5.206, 11.768], [1.94, 2.525, 11.831], [-7.564, 3.214, 11.878], [5.52, 7.419, 11.85], [-3.981, 8.448, 11.876], [-2.22, 10.979, 11.893], [-5.832, 5.803, 12.346], [-4.574, 2.666, 12.369], [-0.801, 8.177, 12.375], [-1.248, 2.484, 12.384], [0.542, 5.277, 12.402], [3.758, 5.087, 12.41], [-4.369, 4.695, 14.217], [-1.094, 4.39, 14.248], [0.677, 7.067, 14.266], [-5.679, 7.607, 14.265], [-2.974, 1.826, 14.27], [-2.447, 7.357, 14.276], [2.045, 4.24, 14.27], [-7.478, 5.049, 14.269], [-0.627, 9.923, 14.281], [7.049, 6.471, 14.277], [0.203, 1.558, 14.306], [2.567, 9.63, 14.34], [3.862, 6.75, 14.357], [-2.647, 5.486, 15.715], [-2.305, 9.173, 15.777], [-0.966, 6.28, 15.757], [-3.972, 8.396, 15.738], [-5.991, 3.957, 15.769], [-4.136, 6.554, 15.759], [-5.812, 5.786, 15.785], [0.526, 5.219, 15.796], [-2.142, 11.004, 15.752], [1.883, 2.332, 15.76], [-2.807, 3.656, 15.769], [-1.452, 0.765, 15.787], [3.554, 3.091, 15.776], [0.372, 3.375, 15.782], [-1.293, 2.601, 15.802], [-7.657, 3.198, 15.768], [-0.811, 8.105, 15.796], [2.362, 7.822, 15.79], [-4.478, 2.89, 15.792], [5.385, 5.705, 15.788], [5.558, 7.522, 15.773], [0.853, 8.901, 15.803], [2.206, 5.994, 15.81], [3.719, 4.933, 15.81], [-9.149, 4.252, 15.774], [4.04, 8.595, 15.825], [2.536, 9.664, 17.442], [-4.309, 4.72, 17.411], [-7.474, 5.027, 17.422], [0.208, 1.552, 17.434], [-2.969, 1.83, 17.44], [-2.469, 7.33, 17.415], [-5.639, 7.626, 17.425], [2.044, 4.149, 17.43], [-1.142, 4.446, 17.418], [-0.638, 9.942, 17.436], [7.054, 6.466, 17.429], [3.872, 6.762, 17.451], [0.705, 7.05, 17.44], [0.859, 8.881, 19.056], [-5.981, 3.962, 19.054], [-9.16, 4.247, 19.057], [-1.467, 0.774, 19.056], [4.044, 8.596, 19.061], [-4.145, 6.562, 19.048], [3.55, 3.09, 19.048], [0.363, 3.38, 19.051], [-2.81, 3.668, 19.054], [-2.309, 9.164, 19.056], [5.384, 5.694, 19.058], [2.206, 5.981, 19.058], [-0.974, 6.274, 19.05], [2.376, 7.819, 19.054], [-4.477, 2.902, 19.052], [-7.653, 3.194, 19.05], [-2.139, 11.005, 19.051], [5.558, 7.532, 19.051], [-2.64, 5.504, 19.037], [-5.811, 5.79, 19.05], [1.878, 2.319, 19.047], [-1.295, 2.611, 19.053], [-0.81, 8.112, 19.054], [-3.972, 8.397, 19.047], [3.717, 4.923, 19.053], [0.535, 5.211, 19.051], [2.534, 9.651, 20.689], [-4.303, 4.732, 20.7], [-7.486, 5.022, 20.687], [0.206, 1.548, 20.691], [-2.975, 1.837, 20.692], [-2.478, 7.326, 20.698], [-5.644, 7.628, 20.688], [2.042, 4.145, 20.694], [-1.137, 4.446, 20.688], [-0.638, 9.948, 20.688], [7.056, 6.467, 20.681], [3.881, 6.76, 20.687], [0.703, 7.046, 20.687], [0.861, 8.88, 22.31], [-5.99, 3.965, 22.316], [-9.161, 4.249, 22.319], [-1.471, 0.777, 22.32], [4.046, 8.593, 22.307], [-4.149, 6.565, 22.334], [3.546, 3.09, 22.321], [0.364, 3.384, 22.322], [-2.804, 3.67, 22.327], [-2.309, 9.166, 22.321], [5.386, 5.697, 22.317], [2.2, 5.98, 22.308], [-0.972, 6.27, 22.331], [2.373, 7.817, 22.312], [-4.475, 2.902, 22.319], [-7.658, 3.188, 22.32], [-2.137, 11.004, 22.324], [5.556, 7.532, 22.316], [-2.638, 5.502, 22.338], [-5.811, 5.793, 22.328], [1.878, 2.318, 22.326], [-1.301, 2.615, 22.33], [-0.806, 8.103, 22.325], [-3.976, 8.395, 22.329], [3.72, 4.92, 22.315], [0.538, 5.207, 22.329], [2.52, 9.653, 23.921], [-4.312, 4.734, 23.96], [-7.491, 5.022, 23.935], [0.194, 1.545, 23.935], [-2.979, 1.859, 23.942], [-2.481, 7.33, 23.96], [-5.647, 7.626, 23.942], [2.055, 4.144, 23.948], [-1.136, 4.442, 23.969], [-0.657, 9.936, 23.93], [7.075, 6.469, 23.932], [3.897, 6.764, 23.912], [0.705, 7.025, 23.947]]}}], "notes_on_the_results": {"notes": ["in cell 1 the two interfaces together are rich in the semiconductor's anions, as the search could choose among a face's endings and add atoms; a real contact with fewer to draw on could have another barrier", "at electron barriers under 0.16 eV the Fermi level is inside r²SCAN's own conduction band, whose electrons may hold the barrier up", "the search could add or remove atoms at the chemical potentials given, as if from a reservoir, and the interface energy includes what that gained; had the two crystals been their only source, with pure elements left over, the same cells would give 1.88 J/m², or less if those elements reacted in turn", "the calculated gap is 0.2 to 0.4 eV narrower than the measured one"]}, "run_times": ["structure search with the learned potential PET-MAD, 5 runs (147 to 274 atoms): 740 to 1,519 s each on 16 vCPUs (AMD EPYC).", "r²SCAN relaxation in our DFT code (274 atoms): 480 s on 60 vCPUs (AMD EPYC).", "r²SCAN single point in our DFT code (274 atoms): 1,386 s on 60 vCPUs (AMD EPYC)."]}